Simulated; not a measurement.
{"formula": "Mg5TeSe4", "space_group": "I-4m2", "property": "pair of antisites", "of": {"defect": "Mg and Te on each other's sites", "ends_as": "another defect, in which an exchanged atom lies far from the site that it was given", "charge": 0}, "method": {"name": "r²SCAN+rVV10 supercell, relaxed in a fixed cell", "program": "dft", "known_error": "It wasn't checked against measurement; in our tests larger cells changed it by up to 0.52 eV, and may change it by more where the two atoms aren't neighbours or leave their sites."}, "notes": ["Two nearby atoms of unlike elements, from among Mg and Te, were exchanged in a supercell of 90 atoms that repeats every 12.8 Å, and all atoms were relaxed in the fixed cell.", "Only the neutral defect was calculated, though in a crystal with a gap a charged one may cost less.", "An element's sites are numbered in the order in which the structure lists them.", "The values leave out spin–orbit coupling.", "The remaining notes are on the crystal's structure and ground state.", "The gap in r²SCAN+rVV10 is typically 20 to 30% too narrow, by our tests."], "values": {"energy_to_exchange_two_nearby_atoms_eV": 5.22}, "structure": {"cell": {"a": 4.274, "c": 29.988}, "sites": [["Mg", "2a", 0, 0, 0], ["Mg", "4e", 0, 0, 0.1925], ["Mg", "4e", 0, 0, 0.4041], ["Te", "2c", 0, 0.5, 0.25], ["Se", "4f", 0, 0.5, 0.048], ["Se", "4f", 0, 0.5, 0.6441]], "relaxed_in": "r²SCAN+rVV10", "starting_structure": "a calculated one, made by putting other elements into a structure from the Materials Project or the Crystallography Open Database and relaxing it with the learned potential PET-OMat"}, "ground_state": {"method": "r²SCAN+rVV10", "program": "dft", "energy_above_hull_meV_per_atom": 30, "magnetic_order": "none"}, "notes_on_the_results": {"notes": ["The cheapest pair that stays exchanged is Mg2–Te (2.75 Å), whose exchange takes 5.22 eV.", "The exchanged Mg ends 1.7 Å from the site that it was given, so the energy is that of what the swap turns into, and not of a plain pair of antisites. The distances that shorten by 0.4 Å or more, to under 3.6 Å, are 1 Mg–Te from 4.27 to 2.77 Å, 1 Mg–Te from 4.27 to 3.19 Å, 2 Mg–Te from 4.19 to 3.35 Å and 1 Mg–Mg from 4.27 to 3.52 Å. In all, 1 Te, 2 Mg and 2 Se move by 0.6 to 1.7 Å.", "The crystal's gap in r²SCAN+rVV10 is 2.49 eV, and the swap leaves 2.0 electrons in it, about 0.6 eV above the valence band. Further filled levels lie up to about 0.1 eV above the valence band.", "A learned potential (PET-OMat) finds that Mg2–Te (2.75 Å) goes back, so DFT started that pair from the undistorted crystal. Also relaxed: Mg3–Te (6.65 Å) from a pushed guess, 1.23 eV higher; Mg1–Te (7.80 Å) from a pushed guess, 2.20 eV higher; Mg1–Te (7.80 Å) from its first guess, 2.25 eV higher; Mg2–Te (5.08 Å), 3.33 eV higher. Mg3–Te (5.09 Å) doesn't count, since on relaxing one of the two atoms goes back to its own site."]}, "run_times": {"this_property": ["The learned potential PET-OMat, relaxations of a supercell with an antisite pair, 2 runs (90 atoms): 83 s (3 defect positions) and 3.3 min (2 defect positions) on 16 vCPUs.", "r²SCAN+rVV10 relaxation in a fixed cell, 8 runs (90 atoms, 4 k-points): from 55 s (5 steps) to 4.0 min (32 steps) on 16 vCPUs (AMD EPYC), summing to 17 min.", "r²SCAN+rVV10 single point, 14 runs (90 atoms): from 53 s to 1.8 min (both of those: 4 k-points, spin-polarised) on 16 vCPUs (AMD EPYC), summing to 16 min.", "r²SCAN+rVV10 single point, 2 runs (10 atoms): 10 s (36 k-points) and 13 s (81 k-points) on 4 vCPUs (AMD EPYC).", "Together these used 10 vCPU-hours.", "Its runs, timed or not, include those on the perfect crystal."]}}